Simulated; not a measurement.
{"formula": "NaAlO2", "space_group": "P4_12_12", "property": "electric field gradients and quadrupole couplings", "method": {"name": "r²SCAN", "program": "dft", "known_error": "In our tests on 74 crystals, 83 quadrupole couplings of various elements lay typically 10% from the measured ones, and within 25% four times in five, though small ones can be far off."}, "notes": ["The gradients are for atoms at rest. Vzz is the tensor's principal value of largest size. A coupling is the size of eQVzz/h, for the isotope's tabulated quadrupole moment Q (Stone, IAEA, INDC(NDS)-0833, 2021).", "The remaining notes are on the crystal's structure and ground state.", "The gap in r²SCAN is typically 20 to 30% too narrow, by our tests."], "caution": "Some of these results are doubtful; see the notes after them.", "values": {"sites": {"Na": {"Vzz_1e21_V_per_m2": -1.41, "asymmetry": 0.81, "isotope": "23Na", "quadrupole_coupling_size_MHz": 3.55, "highest_NQR_line_MHz": 1.96}, "Al": {"Vzz_1e21_V_per_m2": 0.45, "asymmetry": 0.79, "Vzz_axis": "at 87° to its shortest bond (to O)", "isotope": "27Al", "quadrupole_coupling_size_MHz": 1.6, "highest_NQR_line_MHz": 0.439}, "O": {"Vzz_1e21_V_per_m2": 2.9, "asymmetry": 0.22, "isotope": "17O", "quadrupole_coupling_size_MHz": 1.79, "highest_NQR_line_MHz": 0.533}}}, "structure": {"cell": {"a": 5.308, "c": 7.055}, "sites": [["Na", "4a", 0.2069, 0.2069, 0], ["Al", "4a", 0.8092, 0.8092, 0], ["O", "8b", 0.1336, 0.7702, 0.9523]], "relaxed_in": "r²SCAN", "starting_structure": "a calculated one from the Materials Cloud three-dimensional crystals database, as copied in the data set Massive Atomic Diversity"}, "ground_state": {"method": "r²SCAN", "program": "dft", "energy_above_hull_meV_per_atom": 0, "magnetic_order": "none"}, "notes_on_the_results": {"notes": ["By Löwdin's projections, Al's p orbital along the axis of Vzz holds 0.41 electrons, and the two across it 0.43 each on average. These counts move charge from anions to cations, so they compare only between sites with like neighbours, and to about 0.03 electron. In our tests an imbalance of under 0.2 electron followed the gradient poorly.", "Where the asymmetry is near 1, Vzz's sign and axis say little."]}, "run_times": {"this_property": ["r²SCAN single point with electric field gradients (16 atoms, 192 k-points): 9 s on 4 vCPUs (AMD EPYC).", "r²SCAN single point (16 atoms, 192 k-points): 13 s on 4 vCPUs (AMD EPYC).", "Together these used 88 vCPU-seconds."]}}